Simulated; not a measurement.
{"layers_of": "NO", "formula": "NO", "series": "Only the coverage changes.", "face": "TiN(100)", "about": "Part of a network of reactions for the thermal atomic layer deposition of TiN on itself. The slab was cut from the crystal at rev-vdW-DF2's lattice (a = 4.230 Å), and is 6.4 Å thick, with its lowest 50% of atoms held and N and Ti outermost. In rev-vdW-DF2 it had the lowest surface energy of 6 endings with the film's own formula, of 6 low-index faces that aren't polar, each in its smallest cell. In rev-vdW-DF2's tests of this slab with Cl, CO and an adatom, a finer k-mesh than the energies' moved an energy of adsorption by up to 0.03 eV (1.4%), a wider cell (where the site was the same) by 0.010 eV (0.5%), and more held layers by 0.12 eV (6.2%), where the percentages are of those energies' mean size. Its low work function can bring the program's warning of density in the vacuum, but 7.5 Å more vacuum moved the energies of NH₃, NH₂ and Br by under 0.001 eV (0.1% of their binding). Vibrations are taken on a rigid slab, so by the reduced mass the stretch of a bond to one of its N, other than H's, can be a quarter or more too low.", "method": "Plane-wave PAW DFT in our DFT code. rev-vdW-DF2 made the structures and vibrations, from starts that learned potentials proposed, and r²SCAN+rVV10, optB88-vdW and RPBE are single points on those structures. optB88-vdW is close kin to rev-vdW-DF2, so their agreement shows little. RPBE has no dispersion, so it binds large fragments too weakly, to the slab and to each other. A star marks what is adsorbed. Energies are electronic, with no zero-point energy unless they say so. PET-MAD ran with D3 dispersion. The slab is Ti48N48, with its lowest 48 atoms held, in a cell of 1.07 nm² by 22.5 Å, with a dipole correction. Its k-mesh is 2×2 shifted for structures and 3×3 for energies, which are extrapolated from a Gaussian smearing of 0.2 eV. Each energy had a search for lower electronic states. rev-vdW-DF2's also tested for a magnet, and the other methods have spin only where it found one. Each layer is the lowest that was found with every copy whole and touching the slab, and with no atom of the slab over about 1.8 Å from its site. It has to repeat with the cell, so an order that doesn't fit is missed. Copies may not come within bonding distance, of about 1.25 single bonds, except by metal, Si or B atoms, or as bare P. Nothing here tests a layer against breaking up, or against a compound of the film.", "known_errors": ["Against 9 binding energies of H, O and small molecules on Ru, Rh and Ir, derived from measurements, the mean absolute error was 0.33 eV (29% of the mean size) in rev-vdW-DF2, 0.49 (43%) in r²SCAN+rVV10, 0.33 (29%) in optB88-vdW and 0.29 (25%) in RPBE. In rev-vdW-DF2, all of them were too strong. RPBE's error is mostly that of NH₃ and two alkanes, which it binds too weakly or not at all. In rev-vdW-DF2, 7 differences between them of over 0.2 eV (0.61 on average) were 25% off, and 100% had the right sign. So rev-vdW-DF2 missed our pass mark (0.2 eV and 25%, with differences under 50% off and 85% right in sign). Trends between faces are barely tested. No measured case had a halogen, a precursor or a large ligand, or was on Mo or a compound.", "Against the 7 densest layers seen in vacuum on Ru and Rh, the mean absolute error was 0.10 of a layer (17% of the mean size) in rev-vdW-DF2, 0.14 (23%) in r²SCAN+rVV10, 0.10 (17%) in optB88-vdW and 0.08 (14%) in RPBE. Ours end where one more molecule binds by under 30 kT, partly at assumed temperatures, and Cl's and Br's were 56% and 31% too dense in rev-vdW-DF2, though slow sticking may limit the measured ones. Against 2 measured falls of binding with coverage on Ru, the mean absolute error was 0.18 eV (41% of the mean size) in rev-vdW-DF2, 0.15 (34%) in r²SCAN+rVV10, 0.18 (40%) in optB88-vdW and 0.07 (16%) in RPBE. So rev-vdW-DF2 met our pass mark (20% in the layers, and 0.2 eV and 50% in the falls). No measured case was of a large ligand, or on Mo or a compound.", "For 42 random fragments and faces, a search twice as long from another seed differed by 0.010 eV a copy on average over 216 counts (4% of their mean change with coverage), and 0.24 at worst, where no atom of the slab had moved by over 0.8 Å. Where one had, it was 0.037 eV a copy on average over 69 counts (11% of their mean change with coverage), and 0.23 at worst.", "In 54 random cases with no spin in the narrower cells, VASP's r²SCAN+rVV10 gave the changes in a copy's mean energy with coverage within 0.011 eV of this program's on average (2.4% of their mean size), and 0.05 eV at worst."], "search": "At each count the learned potential PET-MAD began 48 to 112 relaxations, of ordered and random arrangements and of changes to the lowest. Another learned potential also ranked the lowest, with short anneals. DFT relaxed up to 4 of each count, and a lower one may exist.", "reaction": "NO(g) → NO*", "how_to_read": "A further copy's energy is the mean for those added since the row before. Structures have z from the clean slab's highest atom. Only the last listed copy vibrates, with everything else still, and it needn't be a typical one.", "clean_face_in_rev-vdW-DF2": {"sides_Å": [[10.78, 0.0], [-4.15, 9.96]], "repeats_of_its_smallest_cell": 12, "work_function_eV": 3.17, "highest_atoms_Å": "Ti 2.91 7.05 -2.17; Ti 5.40 5.39 -2.17; Ti 7.89 3.73 -2.17; Ti -1.24 6.22 -2.17; Ti 1.25 4.56 -2.17; Ti 3.74 2.90 -2.17; Ti 6.23 1.24 -2.17; Ti 4.57 9.54 -2.17; Ti -0.40 2.08 -2.17; Ti 2.08 0.42 -2.17; Ti 0.42 8.71 -2.17; Ti 7.06 7.88 -2.17; N 2.50 9.13 -2.15; N 4.99 7.47 -2.14; N 7.48 5.81 -2.15; N -1.65 8.30 -2.14; N 0.84 6.64 -2.14; N 3.33 4.98 -2.15; N 5.82 3.32 -2.14; N 8.31 1.66 -2.14; N -0.82 4.15 -2.15; N 1.67 2.49 -2.15; N 4.16 0.83 -2.15; N 0.01 0.00 -2.14; Ti 2.50 9.13 -0.15; Ti 4.99 7.47 -0.15; Ti 7.48 5.81 -0.15; Ti -1.65 8.30 -0.15; Ti 0.84 6.64 -0.15; Ti 3.33 4.98 -0.15; Ti 5.82 3.32 -0.15; Ti 8.31 1.66 -0.15; Ti -0.82 4.15 -0.15; Ti 1.67 2.49 -0.15; Ti 4.16 0.83 -0.15; Ti 0.01 0.00 -0.15; N 2.91 7.05 0.00; N 5.40 5.39 0.00; N 7.89 3.73 0.00; N -1.23 6.22 0.00; N 1.25 4.56 0.00; N 3.74 2.90 0.00; N 6.23 1.24 0.00; N 4.57 9.54 0.00; N -0.41 2.07 0.00; N 2.08 0.41 0.00; N 0.42 8.71 0.00; N 7.06 7.88 0.00"}, "layers": [{"copies": 1, "per_nm²": 0.9, "each_further_copy_eV": {"rev-vdW-DF2": -1.9, "r²SCAN+rVV10": -2.07, "optB88-vdW": -2.0, "RPBE": -1.25, "range": "0.82 eV, 45% of their mean size (0.17 eV without RPBE)", "signs": "agree"}, "in_rev-vdW-DF2": {"copies_by_their_bonds": {"N to 2 Ti; O to 1 Ti": 1}, "bonds_to_the_slab_Å": {"N–Ti": "1.86 to 2.55", "O–Ti": "2.01"}, "mean_bader_charge_e": -1.01, "work_function_eV": 3.95, "largest_move_of_a_slab_atom_Å": 0.31, "the_last_copy's_wavenumbers_cm-1": "172 231 343 391 479 1097", "structure_Å": "N 9.96 0.56 1.75; O 8.89 1.27 2.00"}}, {"copies": 4, "per_nm²": 3.7, "each_further_copy_eV": {"rev-vdW-DF2": -1.57, "r²SCAN+rVV10": -1.48, "optB88-vdW": -1.6, "RPBE": -1.14, "range": "0.46 eV, 32% of their mean size (0.12 eV without RPBE)", "signs": "agree"}, "mean_of_all_copies_eV": {"rev-vdW-DF2": -1.65, "r²SCAN+rVV10": -1.63, "optB88-vdW": -1.7, "RPBE": -1.17}, "in_rev-vdW-DF2": {"copies_by_their_bonds": {"N to 1 Ti": 4}, "bonds_to_the_slab_Å": {"N–Ti": "1.88"}, "to_the_nearest_other_copy_Å": "2.63", "mean_bader_charge_e": -0.48, "work_function_eV": 5.04, "largest_move_of_a_slab_atom_Å": 0.28, "the_last_copy's_wavenumbers_cm-1": "57 103 371 379 398 1635", "structure_Å": "N 1.59 2.54 2.00; O 1.52 2.59 3.19; N 4.90 7.52 2.00; O 4.84 7.57 3.19; N 6.73 -0.88 2.00; O 6.80 -0.93 3.19; N -0.74 4.09 2.00; O -0.67 4.05 3.19"}}, {"copies": 8, "per_nm²": 7.5, "each_further_copy_eV": {"rev-vdW-DF2": -1.62, "r²SCAN+rVV10": -1.58, "optB88-vdW": -1.69, "RPBE": -0.97, "range": "0.72 eV, 49% of their mean size (0.11 eV without RPBE)", "signs": "agree"}, "mean_of_all_copies_eV": {"rev-vdW-DF2": -1.64, "r²SCAN+rVV10": -1.61, "optB88-vdW": -1.69, "RPBE": -1.07}, "in_rev-vdW-DF2": {"copies_by_their_bonds": {"N to 1 Ti": 8}, "bonds_to_the_slab_Å": {"N–Ti": "1.92"}, "to_the_nearest_other_copy_Å": "2.49", "mean_bader_charge_e": -0.4, "work_function_eV": 5.49, "largest_move_of_a_slab_atom_Å": 0.31, "the_last_copy's_wavenumbers_cm-1": "95 133 352 384 406 1650", "structure_Å": "N -0.74 4.00 2.07; O -0.68 3.90 3.24; N 8.47 1.64 2.07; O 8.59 1.63 3.24; N 1.00 6.62 2.07; O 1.12 6.60 3.24; N 2.58 8.98 2.07; O 2.64 8.88 3.24; N 4.82 7.49 2.07; O 4.71 7.50 3.24; N 3.25 5.12 2.07; O 3.19 5.22 3.24; N -4.22 10.10 2.07; O -4.28 10.20 3.24; N 1.51 2.51 2.07; O 1.39 2.52 3.24"}}, {"copies": 10, "per_nm²": 9.3, "each_further_copy_eV": {"rev-vdW-DF2": -1.58, "r²SCAN+rVV10": -1.54, "optB88-vdW": -1.66, "RPBE": -0.98, "range": "0.68 eV, 47% of their mean size (0.12 eV without RPBE)", "signs": "agree"}, "mean_of_all_copies_eV": {"rev-vdW-DF2": -1.63, "r²SCAN+rVV10": -1.59, "optB88-vdW": -1.69, "RPBE": -1.05}, "in_rev-vdW-DF2": {"copies_by_their_bonds": {"N to 1 Ti": 10}, "bonds_to_the_slab_Å": {"N–Ti": "1.92 to 1.93"}, "to_the_nearest_other_copy_Å": "2.44 to 2.58", "mean_bader_charge_e": -0.39, "work_function_eV": 5.74, "largest_move_of_a_slab_atom_Å": 0.33, "the_last_copy's_wavenumbers_cm-1": "103 108 365 385 406 1660", "structure_Å": "N 3.12 5.00 2.08; O 2.99 5.00 3.25; N 2.71 9.10 2.08; O 2.83 9.10 3.25; N 7.57 5.95 2.09; O 7.63 6.04 3.26; N 1.56 2.67 2.08; O 1.52 2.79 3.25; N 5.00 7.58 2.10; O 4.99 7.69 3.27; N 6.54 9.90 2.10; O 6.44 9.87 3.27; N 8.41 1.47 2.08; O 8.46 1.36 3.25; N -0.72 4.21 2.10; O -0.62 4.24 3.27; N -1.74 8.15 2.09; O -1.80 8.06 3.26; N 0.82 6.52 2.10; O 0.83 6.42 3.27"}}, {"copies": 12, "per_nm²": 11.2, "each_further_copy_eV": {"rev-vdW-DF2": -1.65, "r²SCAN+rVV10": -1.61, "optB88-vdW": -1.74, "RPBE": -1.0, "range": "0.74 eV, 49% of their mean size (0.13 eV without RPBE)", "signs": "agree"}, "mean_of_all_copies_eV": {"rev-vdW-DF2": -1.63, "r²SCAN+rVV10": -1.6, "optB88-vdW": -1.7, "RPBE": -1.04}, "in_rev-vdW-DF2": {"copies_by_their_bonds": {"N to 1 Ti": 12}, "bonds_to_the_slab_Å": {"N–Ti": "1.93"}, "to_the_nearest_other_copy_Å": "2.57 to 2.58", "mean_bader_charge_e": -0.38, "work_function_eV": 5.9, "largest_move_of_a_slab_atom_Å": 0.33, "the_last_copy's_wavenumbers_cm-1": "114 117 354 387 406 1659", "structure_Å": "N 3.50 5.01 2.10; O 3.61 5.04 3.27; N 4.19 0.65 2.10; O 4.21 0.54 3.27; N 1.50 2.46 2.10; O 1.39 2.43 3.27; N 5.02 7.30 2.10; O 5.04 7.18 3.27; N 7.30 5.77 2.10; O 7.18 5.75 3.27; N 5.78 3.49 2.10; O 5.75 3.61 3.27; N 10.76 0.17 2.10; O 10.74 0.28 3.27; N 8.48 1.69 2.10; O 8.60 1.71 3.27; N 2.32 9.09 2.10; O 2.21 9.06 3.27; N -0.78 3.97 2.10; O -0.76 3.86 3.27; N -1.48 8.33 2.10; O -1.36 8.35 3.27; N 0.80 6.81 2.10; O 0.78 6.92 3.27"}}, {"copies": 14, "per_nm²": 13.0, "mean_of_all_copies_eV": {"rev-vdW-DF2": -1.54, "r²SCAN+rVV10": -1.51, "optB88-vdW": -1.6, "RPBE": -0.91}, "in_rev-vdW-DF2": {"copies_by_their_bonds": {"N to 1 Ti": 14}, "bonds_to_the_slab_Å": {"N–Ti": "1.90 to 1.97"}, "to_the_nearest_other_copy_Å": "2.14 to 2.69", "mean_bader_charge_e": -0.37, "work_function_eV": 6.09, "largest_move_of_a_slab_atom_Å": 0.83, "the_last_copy's_wavenumbers_cm-1": "147 213 368 446 480 1654", "structure_Å": "N 1.60 2.53 2.10; O 1.55 2.59 3.27; N 5.82 3.28 2.11; O 5.83 3.25 3.29; N 0.97 6.36 2.12; O 1.00 6.20 3.28; N 4.28 1.00 2.10; O 4.35 1.08 3.27; N -0.69 4.11 2.10; O -0.60 4.10 3.27; N 6.06 7.66 2.32; O 6.22 7.69 3.48; N 7.51 5.48 2.12; O 7.53 5.34 3.28; N 2.41 9.38 2.13; O 2.37 9.51 3.29; N -1.43 7.26 2.28; O -1.40 7.10 3.44; N 10.64 0.31 2.12; O 10.59 0.44 3.28; N 8.18 1.71 2.11; O 8.13 1.71 3.28; N -1.88 9.36 2.28; O -1.91 9.52 3.44; N 3.28 4.76 2.11; O 3.22 4.66 3.28; N 3.96 7.27 2.32; O 3.79 7.24 3.48"}}, {"copies": 16, "per_nm²": 14.9, "mean_of_all_copies_eV": {"rev-vdW-DF2": -1.43, "r²SCAN+rVV10": -1.42, "optB88-vdW": -1.49, "RPBE": -0.75}, "in_rev-vdW-DF2": {"copies_by_their_bonds": {"N to 1 Ti": 16}, "bonds_to_the_slab_Å": {"N–Ti": "1.90 to 1.98"}, "to_the_nearest_other_copy_Å": "2.13 to 2.59", "mean_bader_charge_e": -0.36, "work_function_eV": 6.18, "largest_move_of_a_slab_atom_Å": 0.81, "the_last_copy's_wavenumbers_cm-1": "199 256 372 461 490 1658", "structure_Å": "N 6.17 3.20 2.14; O 6.29 3.16 3.31; N 2.79 9.05 2.12; O 2.91 9.07 3.28; N 3.64 3.91 2.29; O 3.69 3.76 3.45; N 1.38 2.57 2.12; O 1.26 2.54 3.28; N 0.53 7.70 2.29; O 0.48 7.85 3.45; N 8.31 1.48 2.09; O 8.34 1.43 3.26; N -2.00 8.42 2.14; O -2.13 8.45 3.31; N 0.00 0.18 2.09; O -0.03 0.23 3.26; N 8.54 5.90 2.30; O 8.67 5.90 3.47; N 5.15 7.88 2.11; O 5.17 8.03 3.27; N 0.84 5.56 2.30; O 0.82 5.43 3.47; N -0.98 3.74 2.11; O -1.01 3.58 3.27; N 3.33 6.05 2.30; O 3.34 6.18 3.47; N 6.42 5.72 2.30; O 6.28 5.71 3.47; N 5.22 0.92 2.24; O 5.35 0.92 3.40; N -1.05 10.70 2.24; O -1.19 10.70 3.40"}}, {"copies": 17, "per_nm²": 15.8, "mean_of_all_copies_eV": {"rev-vdW-DF2": -1.35, "r²SCAN+rVV10": -1.34, "optB88-vdW": -1.4, "RPBE": -0.63}, "in_rev-vdW-DF2": {"copies_by_their_bonds": {"N to 1 Ti": 16, "N to 2 Ti": 1}, "bonds_to_the_slab_Å": {"N–Ti": "1.90 to 2.50"}, "to_the_nearest_other_copy_Å": "2.12 to 2.47", "mean_bader_charge_e": -0.36, "work_function_eV": 6.17, "largest_move_of_a_slab_atom_Å": 0.78, "the_last_copy_is_bonded": "N to 1 Ti", "the_last_copy's_wavenumbers_cm-1": "189 208 410 450 468 1667", "structure_Å": "N 3.35 5.55 2.13; O 3.34 5.70 3.29; N 6.46 5.47 2.24; O 6.34 5.44 3.41; N 6.65 9.52 2.10; O 6.64 9.41 3.26; N 2.81 9.01 2.10; O 2.93 8.98 3.26; N 8.60 1.16 2.13; O 8.67 1.06 3.30; N -2.23 5.87 2.26; O -2.10 5.87 3.42; N 4.65 3.39 2.27; O 4.75 3.48 3.44; N -1.82 8.37 2.16; O -1.91 8.38 3.32; N 0.61 7.70 2.28; O 0.60 7.84 3.44; N 0.73 1.80 2.15; O 0.63 1.77 3.31; N 2.53 3.27 2.23; O 2.38 3.38 3.39; N 5.32 0.90 2.26; O 5.43 0.88 3.43; N 7.02 2.83 2.14; O 7.11 2.87 3.31; N -0.98 3.69 2.12; O -1.03 3.59 3.28; N 0.77 5.56 2.27; O 0.76 5.44 3.44; N 3.15 0.75 2.27; O 3.04 0.74 3.44; N 5.01 7.51 2.10; O 4.97 7.56 3.27"}}, {"copies": 18, "per_nm²": 16.8, "each_further_copy_eV": {"rev-vdW-DF2": -0.07, "r²SCAN+rVV10": -0.12, "optB88-vdW": -0.03, "RPBE": 1.51, "range": "1.63 eV, 377% of their mean size (0.09 eV without RPBE)", "signs": "differ, but only by RPBE's"}, "mean_of_all_copies_eV": {"rev-vdW-DF2": -1.28, "r²SCAN+rVV10": -1.27, "optB88-vdW": -1.33, "RPBE": -0.51}, "in_rev-vdW-DF2": {"copies_by_their_bonds": {"N to 1 Ti": 9, "N to 2 Ti": 9}, "bonds_to_the_slab_Å": {"N–Ti": "1.92 to 2.58"}, "to_the_nearest_other_copy_Å": "2.27 to 2.42", "mean_bader_charge_e": -0.37, "work_function_eV": 6.2, "largest_move_of_a_slab_atom_Å": 0.74, "the_last_copy_is_bonded": "N to 1 Ti", "the_last_copy's_wavenumbers_cm-1": "173 254 378 444 493 1694", "structure_Å": "N -0.26 9.70 2.22; O -0.30 9.70 3.38; N 5.20 1.94 2.10; O 5.23 1.92 3.28; N 7.17 10.86 2.14; O 7.17 10.90 3.31; N 3.77 7.73 2.19; O 3.74 7.77 3.36; N 2.85 1.80 2.11; O 2.85 1.85 3.29; N 6.78 3.73 2.22; O 6.78 3.75 3.38; N -0.08 5.47 2.06; O -0.14 5.52 3.24; N 5.85 6.41 2.18; O 5.88 6.40 3.35; N -2.11 8.34 2.11; O -2.25 8.33 3.28; N 1.01 3.36 2.15; O 0.97 3.37 3.32; N -1.48 3.46 2.19; O -1.46 3.44 3.36; N 4.45 4.21 2.09; O 4.40 4.19 3.28; N 2.42 5.52 2.12; O 2.39 5.53 3.30; N -2.74 5.82 2.15; O -2.63 5.85 3.32; N 8.49 1.31 2.11; O 8.53 1.18 3.28; N 2.39 9.57 2.13; O 2.37 9.67 3.30; N 5.89 8.81 2.10; O 5.90 8.84 3.28; N 1.01 7.52 2.18; O 1.03 7.54 3.34"}}, {"copies": 19, "per_nm²": 17.7, "each_further_copy_eV": {"rev-vdW-DF2": 1.2, "r²SCAN+rVV10": 1.1, "optB88-vdW": 1.31, "RPBE": 2.73, "range": "1.63 eV, 103% of their mean size (0.21 eV without RPBE)", "signs": "agree"}, "mean_of_all_copies_eV": {"rev-vdW-DF2": -1.15, "r²SCAN+rVV10": -1.15, "optB88-vdW": -1.19, "RPBE": -0.34}, "in_rev-vdW-DF2": {"copies_by_their_bonds": {"N to 1 Ti": 12, "N to 2 Ti": 6, "N to 2 Ti; O to 1 Ti": 1}, "bonds_to_the_slab_Å": {"N–Ti": "1.93 to 2.29", "O–Ti": "2.18"}, "to_the_nearest_other_copy_Å": "1.91 to 2.39", "mean_bader_charge_e": -0.36, "work_function_eV": 6.21, "largest_move_of_a_slab_atom_Å": 0.76, "the_last_copy_is_bonded": "N to 2 Ti; O to 1 Ti", "the_last_copy's_wavenumbers_cm-1": "186 334 397 536 590 1254", "structure_Å": "N 3.24 5.56 2.14; O 3.22 5.67 3.30; N 7.57 7.20 2.26; O 7.64 7.17 3.43; N 5.71 9.59 2.21; O 5.87 9.56 3.36; N 3.51 9.46 2.27; O 3.42 9.46 3.43; N 8.67 1.72 2.20; O 8.75 1.76 3.37; N -1.90 5.16 2.12; O -1.90 5.11 3.30; N 4.49 3.60 2.23; O 4.51 3.71 3.40; N -0.63 7.28 2.05; O -0.63 7.41 3.22; N 1.77 7.76 2.07; O 1.75 7.74 3.26; N 0.86 1.39 2.04; O 0.92 1.30 3.21; N 2.16 3.46 2.18; O 2.12 3.49 3.34; N 1.16 10.04 2.08; O 1.06 9.97 3.25; N 6.50 2.30 2.25; O 6.53 2.31 3.42; N -0.33 3.41 2.17; O -0.30 3.37 3.34; N 0.69 5.50 2.19; O 0.66 5.52 3.35; N 3.50 1.65 2.16; O 3.39 1.50 3.32; N 5.03 7.30 2.14; O 5.03 7.22 3.32; N 6.61 4.74 2.14; O 6.60 4.78 3.33; N 1.39 -0.99 1.69; O 2.49 -0.58 2.16"}}], "denser_layers": "The search stopped once further copies bound over 3.5 eV more weakly than a lone one on PET-MAD. Beyond 18 in the cell further copies are unbound against NO(g) in every method, so those rows are forced packings. A real layer may saturate well before that, or take up more by rebuilding the face further.", "whether_the_methods_agree_on_further_copies": {"margin_eV": 0.05, "on_each_member's_sign": {"agree": 6, "disagree": 1}, "on_each_pair's_order": {"agree": 15, "disagree": 3, "too_close_to_tell": 3}}, "doubts": ["Some of these results are doubtful; see the notes after them."], "notes_on_the_results": {"doubts": ["With 14, 16 in the cell, atoms of the slab move by up to 0.8 Å, which the listed structures don't show. So those energies include a lifting of atoms or a rebuilding of the face, which wasn't searched for itself. They can lie several eV a cell above the lowest, so no further copy's energy is listed between such a row and the next."]}, "run_times": ["a search for a fragment's layers with the learned potential PET-MAD (136 atoms): 5,322 s on 16 vCPUs (AMD EPYC).", "anneals by molecular dynamics, and relaxations with a learned potential, and not DFT, 10 runs (98 to 134 atoms): 95 to 119 s each on one shared H100.", "relaxations with a learned potential, and not DFT, 10 runs (98 to 134 atoms): 2 to 4 s each on one shared H100.", "rev-vdW-DF2 relaxation of a slab in our DFT code, 41 runs (96 to 134 atoms): 48 to 838 s each on 16 vCPUs (AMD EPYC, Intel Xeon).", "rev-vdW-DF2 single point on a slab in our DFT code, with a search for lower electronic states, 12 runs (96 to 134 atoms): 50 to 1,434 s each on 16 vCPUs (AMD EPYC, Intel Xeon).", "r²SCAN+rVV10 single point on a slab in our DFT code, with a search for lower electronic states, 11 runs (96 to 134 atoms): 131 to 572 s each on 16 vCPUs (AMD EPYC, Intel Xeon).", "optB88-vdW single point on a slab in our DFT code, with a search for lower electronic states, 11 runs (96 to 134 atoms): 52 to 262 s each on 16 vCPUs (AMD EPYC, Intel Xeon).", "RPBE single point on a slab in our DFT code, with a search for lower electronic states, 11 runs (96 to 134 atoms): 38 to 129 s each on 16 vCPUs (AMD EPYC, Intel Xeon).", "rev-vdW-DF2 force constants of an adsorbate by finite differences in our DFT code, 10 runs (98 to 134 atoms): 153 to 688 s each on 16 vCPUs (AMD EPYC, Intel Xeon)."]}